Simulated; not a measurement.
{"formula": "NaAlF4", "space_group": "Cmcm", "property": "refractive index and optical absorption", "method": {"name": "r²SCAN by independent particles, moved to HSE06's gap, without excitons, local fields, phonons or spin–orbit coupling", "program": "dft", "known_error": "In our tests on 54 crystals with direct gaps over 1.2 eV, it missed the refractive index measured below the gap by 3% on average, while Abbe numbers were about a quarter too high, and absorption near the edge was often only half the measured."}, "notes": ["The onsets rest on HSE06's gap, which is too narrow in such halides, and leave out excitons, which lower a real edge and so take back part of that error. In our tests on five, that gap lay from 1.5 eV under the measured edge of absorption to 0.3 above it.", "The remaining notes are on the crystal's structure and ground state.", "The gap of a halide in r²SCAN is typically 25 to 35% too narrow, by our tests."], "structure": {"cell": {"a": 3.622, "b": 14.913, "c": 5.251}, "sites": [["Na", "4c", 0, 0.3046, 0.25], ["Al", "4c", 0, 0.0852, 0.25], ["F", "4a", 0, 0, 0], ["F", "4c", 0, 0.581, 0.25], ["F", "8f", 0, 0.1701, 0.487]], "relaxed_in": "r²SCAN", "starting_structure": "a measured one from the Crystallography Open Database"}, "values": {"refractive_index_at_long_wavelengths": 1.34, "electronic_permittivity": 1.79, "refractive_index_at_589_nm": 1.34, "birefringence_at_long_wavelengths": 0.003, "birefringence_at_589_nm": 0.003, "abbe_number": 140, "onset_of_direct_absorption_at_1_per_μm_eV": 9.96, "onset_above_band_gap_eV": 0.77, "onset_of_direct_absorption_at_10_per_μm_eV": 10.43, "direct_absorption_at_589_nm_per_μm": 0, "efficiency_of_an_ideal_solar_cell_0.5_μm_thick_by_direct_absorption_percent": 0.0}, "ground_state": {"method": "r²SCAN", "program": "dft", "energy_above_hull_meV_per_atom": 2, "magnetic_order": "none"}, "notes_on_the_results": {"notes": ["Every transition is moved up by 1.45 eV, which makes the least direct gap 9.19 eV, as in HSE06. That is also its band gap.", "The transition across r²SCAN's least direct gap, at Γ, is weak: its Kane energy 2|p|²/m is 0.40 eV, as a mean over polarisations (0.00 along a, 0.00 along b and 1.2 along c). The first transition at that point whose mean Kane energy is 1 eV or more lies 0.79 eV higher.", "Direct absorption that is under 1 per μm, but can still matter in a thick piece, begins at the least direct gap of 9.19 eV.", "Some polarisation reaches 1 per μm at 9.30 eV, and at 10.08 eV all of them do, a spread of 0.78 eV. By axis, it is first reached at 10.08 eV along a, 9.98 eV along b and 9.30 eV along c.", "Up to 16 eV, the mean ε₂, smoothed, has a peak of 0.75 at 14.4 eV."]}, "run_times": {"this_property": ["HSE06 single point with band energies (12 atoms, 36 k-points, bands at 1 k-point): 9 s on 16 vCPUs (AMD EPYC).", "r²SCAN single point with independent-particle optics, 2 runs (12 atoms, 120 k-points): 11 s (1 k-point for the optics, 27 empty bands) and 80 s (40 empty bands) on 4 vCPUs (AMD EPYC).", "Together these used 8.5 vCPU-minutes."]}}